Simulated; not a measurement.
{"formula": "Be4TeO7", "space_group": "F-43m", "property": "Bader charges", "method": {"name": "r²SCAN, with Bader's analysis of the density", "program": "our DFT code", "known_error": "In our tests on over 100 crystals, our DFT code's and VASP's mean charges of an element differed by 0.01 e in the median, and by about 0.3 e at most, in perchlorates, where our DFT code's match a calculation with all the electrons."}, "notes": ["Sites are numbered by element in the order of the structure's list, and are given only where an element's atoms differ by 0.05 e or more.", "A Bader charge is not an oxidation state: in a salt it's usually smaller, and in an alloy it also counts how the atoms share the space.", "Our own script averages the atoms' charges, and gives any maximum of the density on a bond between two like atoms of a non-metal or metalloid to those atoms.", "The values leave out spin–orbit coupling.", "The remaining notes are on the crystal's structure and ground state.", "The gap in r²SCAN is typically 20 to 30% too narrow, by our tests."], "values": {"mean_charges_e": {"Be": 1.76, "Te": 3.56, "O": -1.52}, "charges_of_unlike_sites_e": {"O1": -1.76, "O2": -1.47}, "mean_basin_volumes_Å3": {"Be": 1.4, "Te": 8.1, "O": 13.4}}, "structure": {"cell": {"a": 7.581}, "sites": [["Be", "16e", 0.373, 0.373, 0.373], ["Te", "4a", 0, 0, 0], ["O", "4c", 0.25, 0.25, 0.25], ["O", "24f", 0.2533, 0, 0]], "relaxed_in": "r²SCAN", "starting_structure": "a measured one from the Crystallography Open Database"}, "ground_state": {"method": "r²SCAN", "program": "our DFT code", "energy_above_hull_meV_per_atom": 0, "magnetic_order": "none"}, "run_times": {"this_property": ["Our DFT code, r²SCAN single point with Bader charges (12 atoms, 7×7×7 k-mesh): 10 s on 4 vCPUs (AMD EPYC)."]}}